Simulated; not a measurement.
{"formula": "Y6CuS5", "space_group": "C2/m", "property": "electric field gradients and quadrupole couplings", "method": {"name": "r²SCAN", "program": "dft", "known_error": "In our tests on 74 crystals, 83 quadrupole couplings of various elements lay typically 10% from the measured ones, and within 25% four times in five, though small ones can be far off."}, "caution": "Some of these results are doubtful; see the notes after them.", "structure": {"cell": {"a": 6.817, "b": 11.814, "c": 6.809, "beta": 109.49}, "sites": [["Y", "4i", 0.2463, 0, 0.7529], ["Y", "8j", 0.2457, 0.1646, 0.2456], ["Cu", "2a", 0, 0, 0], ["S", "2d", 0, 0.5, 0.5], ["S", "4g", 0, 0.3344, 0], ["S", "4h", 0, 0.1707, 0.5]], "relaxed_in": "r²SCAN", "starting_structure": "a calculated one from the Alexandria database"}, "values": {"sites": null}, "ground_state": {"method": "r²SCAN", "program": "dft", "energy_above_hull_meV_per_atom": 0, "magnetic_order": "none"}, "notes_on_the_results": {"notes": ["The gradients are for atoms at rest. Vzz is the tensor's principal value of largest size, in 10²¹ V/m², and η its asymmetry. C_Q is the size of eQVzz/h, for ⁶³Cu, which has spin 3/2 and Q = −220 mb (Stone, IAEA, INDC(NDS)-0833, 2021). A site's number counts its element's sites in the structure's order. None is given as a value, since a gradient at Cu didn't settle.", "The gradient at Cu didn't settle, since its Vzz of about +0.43 changes by 0.12 on a coarser mesh of k-points.", "Vzz at other sites: Y1 −4.25, Y2 −4.36, S1 +1.77 (with η = 0.94, so of unsure sign), S2 +0.70, S3 −1.12.", "At another element's site that isn't called unsure, a coarser mesh of k-points may change the gradient by up to a quarter, or by 0.04 × 10²¹ V/m² where it is small."]}, "run_times": {"this_property": ["r²SCAN single point with electric field gradients, 2 runs (12 atoms): 12 s (360 k-points) and 25 s (768 k-points) on 16 vCPUs (AMD EPYC)."]}}